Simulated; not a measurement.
{"formula": "CaP2O6", "space_group": "Cc", "property": "orbital make-up of the electronic states", "method": {"name": "r²SCAN, with Löwdin's projections of the states", "program": "our DFT code", "known_error": "In our tests on 61 crystals, our DFT code and VASP agreed within 0.05 eV on a centre and 1 point on a share nine times in ten, but another choice of orbitals often changes a share by 10 to 60% of itself, and typically moves a centre by 0.1 eV, or by 0.3 for an early metal's d and 0.7 for a metal's p."}, "notes": ["Our DFT code projects the states on free atoms' orbitals, made orthogonal by Löwdin's method, and our own script averages over energy, so counts and shares are approximate.", "A shell's centre is the mean energy of the middle 80% of its filled states, over all its element's atoms, and its marks are the means around their 10% and 90% points. Its count includes its share of the bonds, so a formally empty shell has one too.", "What a shell has below the lowest energy that is counted, as in the 2s bands of N, O and F, is left out, so its count can be short.", "Energies are from the valence-band top, and states are counted down to −12 eV. A shell may have gaps between its marks, so its centre is a mean and needn't be a level. Weight in a distant band can pull a mark far out, and the centre too.", "The shares of the highest filled and the lowest empty state are means over any states that are degenerate with them. Those within 0.3 eV can differ, since a flatter band nearby can outweigh that state.", "The empty d shell of Ca is projected on for the shares, and not for the counts.", "The d shell of Ca is wide enough to take in part of the neighbours' states, so its weight in the filled states can be too high.", "The remaining notes are on the crystal's structure and ground state.", "The gap in r²SCAN is typically 20 to 30% too narrow, by our tests."], "caution": "Some of these results are doubtful; see the notes after them.", "structure": {"cell": {"a": 9.571, "b": 9.497, "c": 10.398, "beta": 93.37}, "sites": [["Ca", "4a", 0, 0.008, 0], ["Ca", "4a", 0.1739, 0.3197, 0.4835], ["P", "4a", 0.1836, 0.3122, 0.9131], ["P", "4a", 0.3776, 0.0138, 0.5965], ["P", "4a", 0.4126, 0.2676, 0.7495], ["P", "4a", 0.4378, 0.2337, 0.2435], ["O", "4a", 0.0275, 0.1778, 0.3404], ["O", "4a", 0.0656, 0.3578, 0.8064], ["O", "4a", 0.1259, 0.215, 0.0074], ["O", "4a", 0.2446, 0.0808, 0.5447], ["O", "4a", 0.26, 0.4433, 0.9535], ["O", "4a", 0.2839, 0.2179, 0.8285], ["O", "4a", 0.3368, 0.1081, 0.1954], ["O", "4a", 0.3612, 0.3631, 0.6422], ["O", "4a", 0.3682, 0.3155, 0.3442], ["O", "4a", 0.4607, 0.1214, 0.6945], ["O", "4a", 0.4809, 0.0404, 0.0087], ["O", "4a", 0.4937, 0.311, 0.1324]], "relaxed_in": "r²SCAN", "starting_structure": "a measured one from the Crystallography Open Database"}, "values": {"filled_shells": {"P 3p": {"electrons_per_atom": 1.1, "centre_eV": -5.32, "lower_mark_eV": -9.5, "upper_mark_eV": -1.7}, "O 2p": {"electrons_per_atom": 5.1, "centre_eV": -2.55, "lower_mark_eV": -6.6, "upper_mark_eV": -0.4}}, "shares_within_0.3_eV_of_the_valence_band_top_percent": {"O 2p": 96, "P 3p": 1, "Ca 3d": 1, "the rest": 2}, "shares_within_0.3_eV_of_the_conduction_band_bottom_percent": {"Ca 3d": 9, "O 2p": 4, "P 3p": 1, "the rest": 86}, "shares_of_the_highest_filled_state_percent": {"O 2p": 97, "Ca 3d": 1, "P 3p": 1, "the rest": 2}, "shares_of_the_lowest_empty_state_percent": {"Ca 3d": 7, "O 2p": 3, "the rest": 90}}, "ground_state": {"method": "r²SCAN", "program": "our DFT code", "energy_above_hull_meV_per_atom": 0, "magnetic_order": "none"}, "notes_on_the_results": {"notes": ["The rest of the states lies in shells that aren't named, such as most elements' outer s, or in no orbital, as between the atoms. At the conduction-band bottom it is so large that the named shells are a poor description. Most metals' empty p shells aren't projected on, so their neighbours' counts and shares take in part of that weight."]}, "run_times": {"this_property": ["Our DFT code, r²SCAN single point with density of states, 2 runs (36 atoms, 48 k-points, 486-point k-mesh for the density of states): 2.2 to 2.6 min each on 16 vCPUs (AMD EPYC).", "Of these, the runs added for the analysis of the shells (methods run: r²SCAN) used 42 vCPU-minutes.", "Of these, the runs added for the analysis of the band edges (methods run: r²SCAN) used 35 vCPU-minutes.", "A calculation may also rest on runs that weren't added for it."]}}